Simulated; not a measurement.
{"formula": "FePd6Pt", "space_group": "P4/mmm", "property": "relaxed structure and formation energy", "method": {"name": "r²SCAN", "program": "dft", "known_error": "On magnetic metals in our tests, it missed measured formation enthalpies by 0.08 eV per atom and volumes by 2% on average. Its competing phases and elements may have used any of our builds. Put on one zero, their energies agreed within 0.13 meV per atom in nine of ten, but about one magnetic run in fifty ended in another state."}, "notes": ["A learned potential took the relaxation's first steps, and DFT finished it. No distortion of lower symmetry was looked for, except any that an order of spins or orbitals brings, so the crystal may be unstable against one.", "The values with spin–orbit coupling rest on a further run, with no atom moved and the spins started along c. All the others leave it out.", "The hull is built from a list of measured and predicted phases of these elements, in the same method. Most of those were relaxed by a learned potential and then loosely by DFT, which in a few left the potential's cell as it was.", "In our tests the cohesive energies of 22 transition metals missed by 0.4 eV per atom on average, and a compound carries its elements' errors in proportion.", "The states at the Fermi level are averaged over about 0.1 eV.", "A label such as Pd1 counts that element's sites, in the structure's order.", "The formation energy is relative to ferromagnetic bcc Fe, fcc Pd (ferromagnetic in r²SCAN, unlike the real metal; the moments lower that metal by about 10 meV per Pd atom) and fcc Pt.", "Our list of phases has no other structure of this formula, so none was compared.", "r²SCAN puts the magnetic metals Cr, Fe and Co too low in energy beside many of their compounds, so one that has been made can seem unstable, most of all where that element is among its competing phases. In our tests, the formation energies of CoSb, Co₂P, Zr₂Co, HfCo₂, FeGe, FeSi and Cr₃Si lay about 0.1 to 0.2 eV per atom above measured ones, but those of Pt's alloys with Cr or Fe (CrPt₃, FePt, FePt₃ and Fe₃Pt) lay about as far below.", "r²SCAN can give a metal moments that are too large, or that the real one lacks, and can choose the wrong order."], "values": {"formation_energy_eV_per_atom": -0.095, "energy_above_hull_meV_per_atom": 35, "cohesive_energy_eV_per_atom": 4.46, "band_gap_eV": 0.0, "states_at_fermi_level_per_eV_per_atom": 0.97, "unenhanced_sommerfeld_coefficient_mJ_per_K2_per_mol_of_atoms": 2.3, "density_g_per_cm3": 12.54, "volume_Å3_per_atom": 14.72, "magnetic_order": "ferromagnetic", "kind_of_order_is_decided_in_this_method": true, "net_moment_μB_per_formula_unit": 5.78, "formation_energy_with_spin_orbit_eV_per_atom": -0.095, "band_gap_with_spin_orbit_eV": 0.0, "states_at_fermi_level_with_spin_orbit_per_eV_per_atom": 1.03, "dimensions_of_bonding": 3, "is_polar": false, "nearest_neighbours_Å": {"Pd–Pd": 2.71, "Fe–Pd": 2.72, "Pd–Pt": 2.76}, "neighbours": {"Fe": "12 Pd (8 at 2.72 and 4 at 2.76 Å) [cuboctahedron]", "Pd1": "8 Pd at 2.75 Å, 2 Fe at 2.76 Å and 2 Pt at 2.76 Å [cuboctahedron]", "Pd2": "8 Pd (2 at 2.71, 4 at 2.75 and 2 at 2.81 Å), 2 Fe at 2.72 Å and 2 Pt at 2.77 Å [cuboctahedron]", "Pt": "12 Pd (4 at 2.76 and 8 at 2.77 Å) [cuboctahedron]"}, "shortest_distances_of_other_pairs_Å": {"Fe–Fe": 3.87, "Pt–Pt": 3.87, "Fe–Pt": 3.9}, "lowest_mixture_of_other_formulas": [{"formula": "FePd8", "space_group": "I4/mmm", "share_of_atoms": 0.675, "formation_energy_eV_per_atom": -0.104, "structure_is_from": "OQMD"}, {"formula": "FePd6Pt2", "space_group": "P4_2/mnm", "share_of_atoms": 0.225, "formation_energy_eV_per_atom": -0.135, "structure_is_by_analogy": true}, {"formula": "FePt3", "space_group": "Pm-3m", "share_of_atoms": 0.1, "formation_energy_eV_per_atom": -0.297, "structure_is_from": "the Materials Project"}], "energy_above_that_mixture_meV_per_atom": 35}, "structure": {"cell": {"a": 5.515, "c": 3.872}, "sites": [["Fe", "1a", 0, 0, 0], ["Pd", "2f", 0, 0.5, 0], ["Pd", "4k", 0.2453, 0.2453, 0.5], ["Pt", "1c", 0.5, 0.5, 0]], "relaxed_in": "r²SCAN", "before_relaxation": {"source": "a calculated one from the Alexandria database", "space_group": "P4/mmm", "cell": {"a": 5.569, "c": 3.903}, "sites": [["Fe", "1a", 0, 0, 0], ["Pd", "2f", 0, 0.5, 0], ["Pd", "4k", 0.2453, 0.2453, 0.5], ["Pt", "1c", 0.5, 0.5, 0]]}}, "run_times": {"relaxation_and_ground_state": ["The learned potential PET-OMat, first guess at the structure, which DFT may not use (8 atoms): 9 s on 4 vCPUs (Intel Xeon).", "r²SCAN single point, 10 runs: from 12 s (8 atoms, 72 k-points, spin-polarised) to 64 s (16 atoms, 192 k-points, spin-polarised, light settings) on 4 vCPUs (Intel Xeon), summing to 6.2 min.", "r²SCAN single point, 4 runs (spin-polarised): from 17 s (16 atoms, 378 k-points) to 1.8 min (32 atoms, 80 k-points, light settings) on 16 vCPUs, summing to 3.0 min.", "r²SCAN relaxation, 2 runs (spin-polarised, 4 steps): 7 s (8 atoms, 300 k-points) and 13 s (16 atoms, 180 k-points) on 16 vCPUs (AMD EPYC).", "r²SCAN single point with band energies (8 atoms, 784 k-points, bands at 194 k-points, spin-polarised): 41 s on 16 vCPUs (Intel Xeon).", "r²SCAN single point with density of states (8 atoms, 250 k-points, 2,000-point k-mesh for the density of states, spin-polarised): 22 s on 16 vCPUs (Intel Xeon).", "r²SCAN+SOC single point with density of states (8 atoms, 250 k-points, 2,000-point k-mesh for the density of states): 1.9 min on 16 vCPUs (Intel Xeon).", "Together these used 2.1 vCPU-hours."]}}